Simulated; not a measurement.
{"film": "IrAl", "face": "IrAl(110)", "precursor": "IrF6", "co_reactants": ["Al(CH3)3"], "about": "A calculated cycle of thermal atomic layer deposition (ALD), in growth on one face of the film itself, so it says nothing of nucleation on another material. Its values are calculated, and use a measurement only where they say so. The precursor and the process may never have been tried, and volatility wasn't calculated. * marks an adsorbed species, (g) a gas and (s) a solid. Formulas show which atoms are joined, and no multiple bonds.", "caveat": "In rev-vdW-DF2's tests of this slab with Cl, CO and an adatom, a finer k-mesh than the energies' moved an energy of adsorption by up to 0.04 eV (2.2%), a wider cell (where the site was the same) by 0.02 eV (1.0%), and more held layers by 0.08 eV (4.1%), where the percentages are of those energies' mean size.", "series": ["Thermal ALD on IrAl(110) with Al(CH3)3, in which the metal's precursor changes", "Thermal ALD on IrAl(110) from IrF6, in which the co-reactant changes", "Thermal ALD from IrF6 and Al(CH3)3, in which the film or its face changes"], "conditions": "IrF6 at 10 Pa for 2 s, then Al(CH3)3 at 100 Pa for 10 s, each followed by 5 s in vacuum. Single Al(CH3)3 units are in equilibrium with larger molecules, which are taken to land as such units with no barrier.", "method": {"slab": "The slab was cut from the crystal at rev-vdW-DF2's lattice (a = 3.006 Å), and is 6.5 Å thick, with its lowest 50% of atoms held and Al and Ir outermost. In rev-vdW-DF2 it had the lowest surface energy, by only 1 to 3%, of 8 endings of 5 low-index faces that aren't polar, each in its smallest cell, at chemical potentials midway between those of the film's equilibria with its two neighbouring solids.", "dft": "Plane-wave PAW DFT in our DFT code. Each adsorbed fragment and each step was calculated alone on a slab about 11 to 14 Å wide. Learned potentials proposed poses and paths, and rev-vdW-DF2 gave the structures and the adsorbates' harmonic vibrations. r²SCAN+rVV10, optB88-vdW and RPBE are single points on those. optB88-vdW is close kin to rev-vdW-DF2, so their agreement shows little. RPBE has no dispersion, and can leave a molecule unbound on those structures, which acts as a false barrier to its landing, so its kinetics means little for bulky precursors.", "network": "The steps were listed by rule: the loss of each ligand, the scissions of small fragments, chosen transfers of H and of ligands, and the ways to volatile products. A step outside that list may be faster. A metal complex or silane that any of our cycles doses is taken only in the pose in which it lands, even where a step makes it on the face. Some have a form that is lower by 0.2 to about 2 eV, so such a step can be far too slow. No step here joins C* to C2*, which can matter. The co-reactant by itself runs on all this cycle's steps, which depend on the precursor's ligands, so its own deposit, and whether growth counts as self-limited, can differ greatly between cycles on one face.", "rates": "Harmonic transition-state theory, on the adsorbates' own modes less a saddle's lowest, with those under 50 cm⁻¹ raised to that, and ideal gases with their full entropy. There's no tunnelling, and equivalent paths count once. Diffusion and a molecule's landing in its adsorbed state are assumed to have no barrier. An atom joins or leaves a solid, with no barrier, as a bare adatom. On a flat face a lone one usually lies well above the solid, so the last ligand may leave more easily at a real step or island. A metal atom can also do so with one of the face's O, as at a kink, and in a further run with one halogen. Either can give etching, which may or may not be real. Where DFT's layers of a compound film's own elements, or of Al or Zn, gather into islands, atoms also pass straight between those and the solids, which can speed etching as well as growth, though a step's values are a lone adatom's. Other atoms first have to leave theirs.", "simulation": "Our own mean-field rate equations, with 15 sites a nm² and nothing fitted to measurements, ran from the clean face for up to 100 cycles. Residues can go on building up for thousands, so even a growth that isn't marked as still changing may later fall, or stop. By-products never return, one with a metal, Si or B but no C or H leaves no faster than its vapour pressure in that functional allows (where it isn't also a reactant, and the calculated solids and 100 Pa of O2 can make it up; RPBE's is often many powers of ten above the others', and can give false etching), and the face keeps its structure. In a cycle, residues stay on top and block the face, and a solid that their chemical potentials favour is only noted. The precursor was also run by itself, on the steps that all its cycles on this face share, and once more with its metal's carbides, nitrides, oxides and phosphides free to grow and one atomic layer of the film within reach. Any carbon of its own can also become graphite, with no barrier, in a third such run, and in no other. In those three its own O, and its N except on a nitride, are crowded as its other fragments are. No other solid has a surface of its own, so the model can miss the growth of an oxide that ends a real window. The cycles ended sooner only where they repeated exactly, or were very slow to integrate. Any others are marked as still changing if their deposit varied by over 5% plus 0.005 atoms a nm² in the last 30, unless they swing. A swing's mean can depend on the time steps. The metal and each calculated compound of the film's two elements can grow, with no barrier to nucleation or to mixing, though a bare metal atom reaches a compound only through its pure solid, and one atomic layer of the earlier film can react in each cycle, or in the whole of a reactant's run by itself. Many windows rest on that depth. Bare foreign adatoms that are under 1e-20 a site name no solid, unless the face also holds islands of them, or bare carbon chains.", "crowding": "A fragment's binding weakens as in DFT's layers of it, or of one with the same two or more atoms other than H, and steeply beyond the densest, which a small cell can make too sharp for a large ligand. Any other, and NH3, is raised by the layer's spreading pressure times its van der Waals footprint, and if it's volatile by at most its binding. Any attraction in DFT's layers is left out, unless single atoms gather into islands. A gas with a calculated vapour pressure counts as volatile above 1e-4 Pa, a sharp switch that can itself start or stop the growth. Only this cycle's own layers lend their curves, so another cycle on this face may crowd the same fragment differently. A molecule that may lie on top of the layer takes almost no room, so one that evaporates slowly can pile up past a layer. A metal complex's saddle is raised as its reactants are, and any other by the mean of its two sides. There are no hydrogen bonds between unlike species, so NH3 and H2O are hindered too much. In 5678 of our rev-vdW-DF2 calculations of a fragment or a saddle in a layer of another, made after this rule was chosen, the mean rise was 0.52 eV, and 0.80 eV by this rule, whose mean error was 0.50 eV (77% of the rises' mean size). 40% of those layers were of O, CO, Cl or F, and 75% on pure metals. A full layer can jam, since a step's products need their whole size in it, which can give a false lack of growth. Growth can be very sensitive to those sizes: making one residue 7% smaller cut one cycle's a hundredfold, and giving fragments that differ only in H their own sizes, in place of one, moved some onsets by over 200 K, in several functionals alike. The model also assumes that H crowds only H, that bare metal atoms crowd only each other, that a co-reactant's own O, N, halogen, Si, B, Al or Zn species crowd only each other (but for O beside a halide or oxide precursor), and that all the rest crowd each other. In DFT's layers those groups do crowd each other. The assumption stands in for a real layer's defects and for reactions on top of it, so the groups' amounts can add up to more than a real face holds. One further run has a single group."}, "checks_against_measurements": ["This model missed our pass mark against published processes (70% of each outcome right, and temperatures within 50 K, better than guessing their median and 75% in order). So did an earlier version, whose cases guided its changes. It ran at its own doses, on flat faces, and is fitted to no case, but wasn't built blind to any. Growth counted, self-limited or not, at any temperature that the paper tried, unless one foreign solid stayed favoured. The figures are rev-vdW-DF2's. Its new cases are too few for a pass. Of 6 processes that grew the metal, it grew it in 3, but all of those are just old cases with one more dose. In 6 that grew an oxide or a nitride, it grew no metal, but nothing else either. For 7 precursors, its temperatures of decomposition were a mean 219 K from the published ones (42% of the absolute temperature; +162 K with its sign), or 120 K (23%; +40 K) if their carbon can become graphite, against 85 K for guessing their median. Many of the published ones are only upper bounds, and one is disputed. On the old cases, which are no test of the changes, it grew the metal in 19 of the 24 that did (RPBE in 4, and rev-vdW-DF2 in 2 if every adsorbate crowds every other), and wrongly in 3 of the 11 that didn't. It was off by 78 K (16%; +58 K) in 18 lowest reported temperatures of growth, against 47 K for guessing, and by 267 K (50%; +255 K) in 8 of decomposition, or 126 K (24%; +37 K) with graphite, against 86 K. Temperatures outside 50 to 650 °C count as those ends, and without graphite 9 of the 15 precursors didn't decompose below 650 °C. Most of the processes that grew the metal burn the ligands of Ru, Rh or Ir, and none confirms the model's growth from a chloride, or of a silicide or an aluminide.", "Against the tabulated enthalpies of 26 whole reactions of 12 precursors (halides, carbonyls and RuO₄), for each molecule of precursor, the mean absolute error was 1.57 eV (47% of the mean size) in rev-vdW-DF2, 1.59 (47%) in r²SCAN+rVV10, 1.94 (57%) in optB88-vdW and 1.76 (52%) in RPBE. Every one was too far uphill in every method, so the methods' spread doesn't show this error. VASP repeated three of them in all but RPBE, and was a further 0.05 to 0.36 eV uphill (2% to 13% of the error). In rev-vdW-DF2, 93 differences between them of over 0.3 eV (5.1 on average) were 15% off, and 95% had the right sign. So rev-vdW-DF2 missed our pass mark (0.5 eV and 15%). For 3 that burn two precursors' ligands, the mean absolute error was 5.53 eV (8.9% of the mean size) in rev-vdW-DF2, 4.46 (7.1%) in r²SCAN+rVV10, 5.67 (9.1%) in optB88-vdW and 4.88 (7.8%) in RPBE. So rev-vdW-DF2 missed our pass mark (the same).", "Against 15 barriers of small molecules on Ru, Rh, Ir and NiAl, derived from measurements (three are those of functionals that match molecular beams, one of them RPBE), the mean absolute error was 0.41 eV (46% of the mean size) in rev-vdW-DF2, 0.50 (55%) in r²SCAN+rVV10, 0.35 (39%) in optB88-vdW and 0.16 (18%) in RPBE. On average rev-vdW-DF2 put the 7 from the gas 0.56 eV (77%) too low, the 5 splittings on the surface 0.29 eV (31%) too low and the 3 recombinations 0.28 eV (22%) too high. In rev-vdW-DF2, 29 differences between them of over 0.2 eV (0.87 on average) were 58% off, and 86% had the right sign. So rev-vdW-DF2 missed our pass mark (0.2 eV and 25%, with differences under 50% off and 85% right in sign). RPBE met it. Trends between faces are barely tested. No measured case had a halogen, a precursor or a large ligand, or was on Mo or a silicide.", "Against 9 binding energies of H, O and small molecules on Ru, Rh and Ir, derived from measurements, the mean absolute error was 0.33 eV (29% of the mean size) in rev-vdW-DF2, 0.49 (43%) in r²SCAN+rVV10, 0.33 (29%) in optB88-vdW and 0.29 (25%) in RPBE. In rev-vdW-DF2, all of them were too strong. RPBE's error is mostly that of NH₃ and two alkanes, which it binds too weakly or not at all. In rev-vdW-DF2, 7 differences between them of over 0.2 eV (0.61 on average) were 25% off, and 100% had the right sign. So rev-vdW-DF2 missed our pass mark (0.2 eV and 25%, with differences under 50% off and 85% right in sign). Trends between faces are barely tested. No measured case had a halogen, a precursor or a large ligand, or was on Mo or a compound."], "this_network": {"fragments": 40, "steps": {"with a saddle": 48, "with no saddle on their lowest proposed path": 3, "with an estimated top": 6, "dropped, since a fragment of theirs falls apart by itself": 4}, "layers": 11}, "how_steps_are_given": "Each functional's list is the reaction energy and the barrier (electronic, in eV), and log10 of the rate constant per second at 200, 300 and 400 °C. All are for the bare face, and count from reactants that lie apart, so crowding changes them. A rate is the constant times each reactant's coverage, and a landing's is for one site at its dose's pressure. The bonds and the prefactor are rev-vdW-DF2's, and the prefactor goes with the electronic barrier at 300 °C. The lists of fastest steps rank only scissions, chosen transfers and desorption, and not additions or most other reverse steps, which may be faster.", "cycle": {"simulation": "rev-vdW-DF2's at 550 °C", "outcome": "self-limited growth, off the film's composition, with solid C favoured; a dose converts or removes nearly all of the main solid within reach, so the amounts may depend on that assumed depth", "its last cycle's balance for each Ir atom, to two figures, without traces but with side reactions, which an endless supply of gas can make huge": "3.8 IrF6(g) + 7.8 Al(CH3)3(g) → 0.088 Ir2Al9(s) + 0.82 IrAl3(s) + 0.19 Al(CH3)2F(g) + 2.7 IrF4(g) + 0.13 Al(CH3)F2(g) + 3.4 AlF3(g) + 0.79 AlF(g) + 7.4 C2H2(g) + 15 H2(g) + 7.9 CH3(g) + 0.093 CH4(g)", "doubt": "For its gases to leave at 550 °C, the model's crowding has to weaken their binding: IrF4's by at least 1.8 eV. On a real face they may stay, or react in another way.", "route": "One closed route along that cycle's net flows, for one unit of IrAl3. Others run beside it, so its net reaction needn't be the balance.", "net": {"reaction": "IrF6(g) + 5 Al(CH3)3(g) → IrAl3(s) + 2 AlF3(g) + 15 CH3(g)", "electronic energy, and free energy at 200, 300 and 400 °C with each gas at 1 bar, in eV": {"rev-vdW-DF2": [10.82, 2.53, 1.07, -0.37], "r²SCAN+rVV10": [7.92, -0.37, -1.83, -3.27], "optB88-vdW": [10.6, 2.32, 0.86, -0.58], "RPBE": [9.46, 1.18, -0.28, -1.72]}, "agreement": "The functionals disagree on the sign at 300 °C, where they differ by up to 2.90 eV, or 287% of its mean size.", "by_other_methods": {"about": "Enthalpy at 298 K, partly from measurement. The gases and the solid's free atoms are in each method, in Gaussians, with rev-vdW-DF2's vibrations. The atoms condense by their elements' measured enthalpies of sublimation (CRC Handbook, 2000), and a compound forms from its elements in rev-vdW-DF2. It has no spin–orbit coupling, whose lowering of a heavy atom would put deposition further downhill. No rate or simulation uses it. Against the tabulated enthalpies of 12 reductions of gaseous halides and oxides by H₂, the mean absolute error was 0.46 eV (20% of the mean size) in ωB97M-V, 0.55 (23%) in ωB97M(2) and 0.35 (15%) in CCSD(T). So ωB97M-V missed our pass mark (0.5 eV and 15%). On the 26 reactions by which the slabs' methods were checked, the mean absolute error was 0.72 eV (21% of the mean size) in ωB97M-V, 0.85 (25%) in ωB97M(2) and 0.32 (9.4%) in CCSD(T). On the 3 that burn ligands, the mean absolute error was 1.68 eV (2.7% of the mean size) in ωB97M-V, 1.68 (2.7%) in ωB97M(2) and 0.32 (2.1%) in CCSD(T) (on the 1 that gave a value). No scored case had Rh or Ir.", "enthalpy_at_25_°C_eV": {"CCSD(T)": 7.01, "ωB97M-V": 8.79, "ωB97M(2)": 9.14}}}, "doses": [{"dose": "IrF6", "sum": "IrF6(g) + 2 Al* → Ir(s) + 2 AlF3(g)", "steps": [{"step": "IrF6(g) → IrF6*", "rev-vdW-DF2": [-4.2, 0.0, 3.7, 3.6, 3.6], "r²SCAN+rVV10": [-4.55, 0.0, 3.7, 3.6, 3.6], "optB88-vdW": [-4.7, 0.0, 3.7, 3.6, 3.6], "RPBE": [-2.59, 0.0, 3.7, 3.6, 3.6]}, {"step": "IrF6* → IrF5* + F*, with no saddle by assumption", "note": "Many starts of IrF6* fell apart as they relaxed on the learned potential PET-MAD, so the simulation lets it split and rejoin with no saddle, beside any path that has one. DFT didn't test that.", "reaction_energy_eV": {"rev-vdW-DF2": -2.09, "r²SCAN+rVV10": -1.87, "optB88-vdW": -2.06, "RPBE": -2.32}}, {"step": "IrF5* → IrF4* + F*", "rev-vdW-DF2": [-1.2, 0.31, 9.8, 10.3, 10.7], "r²SCAN+rVV10": [-1.19, 0.33, 9.6, 10.2, 10.6], "optB88-vdW": [-1.3, 0.31, 9.8, 10.4, 10.8], "RPBE": [-1.15, 0.32, 9.7, 10.3, 10.7], "bonds_at_the_saddle": "Ir–F 2.44 Å", "log10_prefactor": 13.1}, {"step": "IrF4* → IrF3* + F*", "note": "In DFT further bonds parted beyond its top.", "rev-vdW-DF2": [-0.25, 0.71, 6.6, 7.9, 8.9], "r²SCAN+rVV10": [-0.14, 0.7, 6.7, 8.0, 9.0], "optB88-vdW": [-0.13, 0.67, 7.1, 8.3, 9.2], "RPBE": [-0.53, 0.59, 7.9, 9.0, 9.8], "bonds_at_the_saddle": "Ir–F 3.17 Å", "log10_prefactor": 14.2}, {"step": "IrF3* → IrF2* + F*", "note": "In DFT further bonds parted beyond its top.", "rev-vdW-DF2": [-0.07, 0.59, 7.7, 8.8, 9.5], "r²SCAN+rVV10": [0.09, 0.66, 7.0, 8.2, 9.0], "optB88-vdW": [-0.2, 0.51, 8.5, 9.5, 10.1], "RPBE": [-0.04, 0.46, 9.0, 9.9, 10.5], "bonds_at_the_saddle": "Ir–F 2.35 Å", "log10_prefactor": 14.0}, {"step": "IrF2* → IrF* + F*", "rev-vdW-DF2": [-0.47, 0.52, 7.8, 8.8, 9.4], "r²SCAN+rVV10": [-0.38, 0.64, 6.5, 7.7, 8.5], "optB88-vdW": [-0.5, 0.43, 8.8, 9.5, 10.1], "RPBE": [-0.63, 0.48, 8.2, 9.1, 9.7], "bonds_at_the_saddle": "Ir–F 2.31 Å", "log10_prefactor": 13.3}, {"step": "IrF* → Ir* + F*", "rev-vdW-DF2": [0.19, 1.7, 3.6, 4.9], "r²SCAN+rVV10": [0.35, 1.05, 1.5, 3.4, 4.8], "optB88-vdW": [0.06, 1.0, 2.0, 3.9, 5.2], "RPBE": [0.25, 0.4, 2.5, 4.0], "bonds_at_the_saddle": "Ir–F 2.53 Å", "log10_prefactor": 12.7}, {"step": "Al* + F* → AlF*", "times": "2", "rev-vdW-DF2": [-1.61, 0.15, 10.8, 11.1, 11.3], "r²SCAN+rVV10": [-1.82, 0.08, 11.5, 11.7, 11.7], "optB88-vdW": [-1.53, 0.2, 10.2, 10.6, 10.8], "RPBE": [-1.74, 0.33, 8.9, 9.5, 9.9], "bonds_at_the_saddle": "Al–F 3.09 Å", "log10_prefactor": 12.4}, {"step": "AlF* + F* → AlF2*", "times": "2", "rev-vdW-DF2": [-0.85, 0.15, 10.9, 11.2, 11.4], "r²SCAN+rVV10": [-0.94, 0.2, 10.4, 10.7, 11.0], "optB88-vdW": [-0.83, 0.14, 11.0, 11.3, 11.4], "RPBE": [-0.74, 0.19, 10.5, 10.8, 11.1], "bonds_at_the_saddle": "Al–F 2.46 Å", "log10_prefactor": 12.5}, {"step": "AlF2* + F* → AlF3*", "times": "2", "rev-vdW-DF2": [-0.69, 0.09, 11.4, 11.5, 11.7], "r²SCAN+rVV10": [-0.79, 0.08, 11.5, 11.6, 11.7], "optB88-vdW": [-0.69, 0.09, 11.4, 11.6, 11.7], "RPBE": [-0.6, 0.13, 11.0, 11.2, 11.4], "bonds_at_the_saddle": "Al–F 2.98 Å", "log10_prefactor": 12.3}, {"step": "AlF3* → AlF3(g)", "times": "2", "rev-vdW-DF2": [2.2, 2.2, -5.6, -1.7, 1.0], "r²SCAN+rVV10": [2.48, 2.48, -8.6, -4.2, -1.1], "optB88-vdW": [2.29, 2.29, -6.6, -2.5, 0.3], "RPBE": [1.54, 1.54, 1.5, 4.1, 6.0], "log10_prefactor": 17.6}, {"step": "Ir* → Ir(s)", "reaction_energy_eV": {"rev-vdW-DF2": -1.71, "r²SCAN+rVV10": -1.82, "optB88-vdW": -1.55, "RPBE": -1.53}}]}, {"dose": "Al(CH3)3", "sum": "Ir(s) + 5 Al(CH3)3(g) → IrAl3(s) + 2 Al* + 15 CH3(g)", "steps": [{"step": "Al(CH3)3(g) → Al(CH3)3*", "times": "5", "rev-vdW-DF2": [-1.81, 0.0, 5.0, 4.9, 4.9], "r²SCAN+rVV10": [-2.07, 0.0, 5.0, 4.9, 4.9], "optB88-vdW": [-1.77, 0.0, 5.0, 4.9, 4.9], "RPBE": [-0.77, 0.0, 5.0, 4.9, 4.9]}, {"step": "Al(CH3)3* → Al(CH3)2* + CH3*", "times": "5", "note": "Its lowest proposed path had no saddle. Any further barrier is the height of a pose on that path over the lowest one.", "rev-vdW-DF2": [-0.26, 0.0, 13.0, 13.1, 13.1], "r²SCAN+rVV10": [-0.34, 0.0, 13.0, 13.1, 13.1], "optB88-vdW": [-0.17, 0.0, 13.0, 13.1, 13.1], "RPBE": [-0.28, 0.0, 13.0, 13.1, 13.1], "log10_prefactor": 13.1}, {"step": "Al(CH3)2* → Al(CH3)* + CH3*", "times": "5", "rev-vdW-DF2": [-0.39, 0.22, 11.0, 11.3, 11.6], "r²SCAN+rVV10": [-0.37, 0.15, 11.7, 11.9, 12.1], "optB88-vdW": [-0.41, 0.28, 10.4, 10.8, 11.1], "RPBE": [-0.46, 0.29, 10.2, 10.7, 11.0], "bonds_at_the_saddle": "Al–C 3.54 Å", "log10_prefactor": 13.2}, {"step": "Al(CH3)* → Al* + CH3*", "times": "5", "rev-vdW-DF2": [0.83, 1.61, -4.8, -1.8, 0.3], "r²SCAN+rVV10": [0.93, 1.88, -7.7, -4.2, -1.7], "optB88-vdW": [0.87, 1.64, -5.1, -2.0, 0.1], "RPBE": [1.12, 1.93, -8.1, -4.6, -2.1], "bonds_at_the_saddle": "Al–C 2.67 Å", "log10_prefactor": 12.4}, {"step": "CH3* → CH3(g)", "times": "15", "rev-vdW-DF2": [2.04, 2.04, -4.9, -1.3, 1.1], "r²SCAN+rVV10": [1.93, 1.93, -3.6, -0.3, 2.0], "optB88-vdW": [1.99, 1.99, -4.3, -0.9, 1.5], "RPBE": [1.58, 1.58, 0.1, 2.8, 4.6], "log10_prefactor": 16.6}, {"step": "1/3 Ir(s) + Al* → 1/3 IrAl3(s)", "times": "3", "reaction_energy_eV": {"rev-vdW-DF2": 0.01, "r²SCAN+rVV10": -0.05, "optB88-vdW": 0.0, "RPBE": -0.2}}]}]}, "competing_reactions": {"fastest_steps_of_each_reactant_and_ligand": {"IrF6*": [{"step": "IrF6* → IrF5* + F*", "rev-vdW-DF2": [-2.09, 0.02, 12.5, 12.6, 12.6], "r²SCAN+rVV10": [-1.87, 0.04, 12.3, 12.4, 12.5], "optB88-vdW": [-2.06, 0.03, 12.5, 12.5, 12.6], "RPBE": [-2.32, 0.0, 12.8, 12.8, 12.8], "bonds_at_the_saddle": "Ir–F 2.45 Å", "log10_prefactor": 12.8}, {"step": "IrF6* + Al(CH3)3* → Al(CH3)3F* + IrF5*", "note": "Its top isn't a converged saddle, but is held where a learned potential's was.", "rev-vdW-DF2": [-2.87, 0.74, 4.1, 5.3, 6.3], "r²SCAN+rVV10": [-2.91, 0.45, 7.2, 7.9, 8.4], "optB88-vdW": [-2.69, 1.0, 1.3, 3.1, 4.3], "RPBE": [-2.81, 0.83, 3.2, 4.6, 5.6], "log10_prefactor": 11.9}, {"step": "IrF6* → IrF6(g)", "rev-vdW-DF2": [4.2, 4.2, -27.2, -19.6, -14.2], "r²SCAN+rVV10": [4.55, 4.55, -31.0, -22.7, -16.9], "optB88-vdW": [4.7, 4.7, -32.6, -24.0, -18.0], "RPBE": [2.59, 2.59, -10.1, -5.4, -2.2], "log10_prefactor": 17.3}], "Al(CH3)3*": [{"step": "Al(CH3)3* → Al(CH3)2* + CH3*", "values": "as above"}, {"step": "IrF6* + Al(CH3)3* → Al(CH3)3F* + IrF5*", "values": "as above"}, {"step": "Al(CH3)3* → Al(CH3)3(g)", "rev-vdW-DF2": [1.81, 1.81, -1.0, 2.1, 4.3], "r²SCAN+rVV10": [2.07, 2.07, -3.7, -0.1, 2.4], "optB88-vdW": [1.77, 1.77, -0.5, 2.5, 4.7], "RPBE": [0.77, 0.77, 10.0, 11.3, 12.1], "log10_prefactor": 18.1}], "CH3*": [{"step": "CH3* → CH2* + H*", "rev-vdW-DF2": [-0.05, 0.48, 8.1, 8.8, 9.3], "r²SCAN+rVV10": [-0.17, 0.39, 9.1, 9.6, 10.0], "optB88-vdW": [0.07, 0.62, 6.6, 7.6, 8.2], "RPBE": [0.08, 0.59, 7.0, 7.8, 8.5], "bonds_at_the_saddle": "C–H 1.55 Å", "log10_prefactor": 13.0}, {"step": "CH3* → CH3(g)", "values": "as above"}]}, "the_precursor_alone": {"about": "One dose and purge of the precursor on the clean face at 400 °C, in rev-vdW-DF2's simulation.", "gases_given_off_less_taken_up_per_nm2": {"IrF6(g)": -6.7, "IrF4(g)": 2.1, "AlF3(g)": 0.56, "IrF5(g)": 0.55}, "left_on_each_nm2": {"F*": 13, "AlF3*": 4.7, "Ir*": 0.067}, "doubt": "For its gases to leave at 400 °C, the model's crowding has to weaken their binding: IrF4's by at least 2.4 eV and IrF5's by at least 3.2 eV. On a real face they may stay, or react in another way.", "one_of_its_routes": "IrF6(g) → IrF4(g) + 2 F*", "steps": [{"step": "IrF6(g) → IrF6*", "values": "as above"}, {"step": "IrF6* → IrF5* + F*, with no saddle by assumption", "values": "as above"}, {"step": "IrF5* → IrF4* + F*", "values": "as above"}, {"step": "IrF4* → IrF4(g)", "rev-vdW-DF2": [5.01, 5.01, -34.3, -25.1, -18.7], "r²SCAN+rVV10": [5.12, 5.12, -35.4, -26.1, -19.5], "optB88-vdW": [5.32, 5.32, -37.5, -27.8, -21.0], "RPBE": [3.6, 3.6, -19.3, -12.7, -8.2], "log10_prefactor": 19.0}]}, "by_thermodynamics": {"about": "Each reactant's most favourable overall reaction by itself or with the film, whatever its rate, among the calculated solids and this network's gases, by rev-vdW-DF2's free energy at 300 °C.", "IrF6": {"reaction": "2 IrAl(s) + IrF6(g) → 2 AlF3(s) + 3 Ir(s)", "electronic energy, and free energy at 200, 300 and 400 °C with each gas at 1 bar, in eV": {"rev-vdW-DF2": [-15.41, -14.24, -14.01, -13.79], "r²SCAN+rVV10": [-16.25, -15.07, -14.84, -14.62], "optB88-vdW": [-16.02, -14.84, -14.62, -14.39], "RPBE": [-13.09, -11.91, -11.68, -11.46]}, "agreement": "The functionals agree on the sign at 300 °C, where they differ by up to 3.16 eV, or 23% of its mean size."}, "Al(CH3)3": {"reaction": "1/2 IrAl(s) + Al(CH3)3(g) → 1/2 IrAl3(s) + 3/4 C(s) + 9/4 CH4(g)", "electronic energy, and free energy at 200, 300 and 400 °C with each gas at 1 bar, in eV": {"rev-vdW-DF2": [-1.64, -1.99, -2.07, -2.14], "r²SCAN+rVV10": [-1.73, -2.08, -2.16, -2.23], "optB88-vdW": [-1.52, -1.87, -1.94, -2.01], "RPBE": [-1.53, -1.87, -1.95, -2.02]}, "agreement": "The functionals agree on the sign at 300 °C, where they differ by up to 0.22 eV, or 11% of its mean size."}}, "decomposition_in_the_gas": {"method": "Single points in Gaussian bases in our DFT code, on PBE0-D3(BJ) structures, for the single steps that a search with the learned potential OrbMol-v2 found likeliest. Saddles have transition-state theory's rates, and bonds that break without one a ceiling, from rejoining at every collision. The rates are for 10 Pa of the vapour in 100 Pa of N2, and are forward ones alone, so less is lost where the products rejoin. Surfaces, chains and routes of several steps aren't counted, and can be far faster. Against 5 measured rates of silanes' and aluminium alkyls' eliminations at high pressure, the rates were off by a mean factor of 18.1 in ωB97M-V, 19.8 in PBE0-D3(BJ) and 86.0 in r²SCAN-D4. As free-energy barriers, in ωB97M-V, 8 differences between them of over 0.2 eV (0.68 on average) were 29% off, and 100% had the right sign. So ωB97M-V missed our pass mark (tenfold, with differences under 50% off and 85% right in sign). No transition metal's rate was checked, nor the slowing at low pressure. These rates aren't in the simulation.", "IrF6": {"fastest_at_400_°C": "IrF6 → IrF5 + F", "log10 of a ceiling on the calculated channels' forward rate per second at 200, 300 and 400 °C": {"ωB97M-V": [-12.5, -7.4, -4.0], "PBE0-D3(BJ)": [-14.9, -9.2, -5.4], "r²SCAN-D4": [-21.1, -14.2, -9.4], "ωB97M(2)": [-13.8, -8.3, -4.7], "CCSD(T)": [-13.4, -8.0, -4.5]}}, "Al(CH3)3": {"fastest_at_400_°C": "Al(CH3)3 → Al(CH3)2 + CH3", "log10 of a ceiling on the calculated channels' forward rate per second at 200, 300 and 400 °C": {"ωB97M-V": [-21.6, -14.8, -9.9], "PBE0-D3(BJ)": [-18.9, -12.6, -8.1], "r²SCAN-D4": [-17.6, -11.4, -7.1], "ωB97M(2)": [-21.1, -14.3, -9.6], "CCSD(T)": [-20.3, -13.7, -9.0]}}}}, "simulated_growth": {"about": "Simulated every 25 °C. Growth is the metal's atoms a nm² in the last cycle, and counts from 0.15. It's unlimited, as in chemical vapour deposition, if it's over 30 or if a dose of the precursor by itself still deposits over a quarter as much after 200 to 1,900 s of it, on the shared steps, which lack any traps or routes that this cycle's add. That deposit may then still be changing, by tenfold or more. What one reactant deposits otherwise is named at about that share, and etching is a net loss of the metal. Such rates assume an endless supply of gas. Self-limited growth needn't be saturated, since the cycle may clear the residues that stop a reactant by itself. A window is where growth is self-limited, the metal's share of the deposit is within 9 at.% of the film's, the precursor doesn't go on depositing with its residues, and no foreign solid is named. One is named only if it's favoured at the end of every dose (in unlimited growth, of the precursor's), among the elements and the incomplete set of compounds, nearly all binary, that were calculated. The face also has to hold over one atom a nm² of each of its foreign elements, even if only in whole ligands, so a solid may be favoured within a window too. Of several, the one that gains most for each of its atoms is named, though another may be more stable. Where the cycles swing, and no solid passes that test in all of them, one that passes it in over half of them is named. All four functionals put every checked deposition from a halide, a carbonyl or RuO4 too far uphill, by about half of its enthalpy's mean size, so a lack of growth, or etching, may be false even where they agree.", "doubt": "AlF or AlF3 leaves as fast as its vapour pressure in the model allows at 375 to 500 °C in rev-vdW-DF2; 500 to 650 °C in r²SCAN+rVV10; 400 to 550 °C in optB88-vdW; 150 to 200 °C in RPBE. That rate is an upper bound, and the pressure can be several powers of ten off, so any etching, onset or end of growth there is unsure. At 375 to 400 °C in rev-vdW-DF2; 400 °C in optB88-vdW the cycles don't settle, but swing, and their mean is given. Such swings need the model's uniform layer, and may not be real. In rev-vdW-DF2 at 375 to 400 °C a dose converts or removes nearly all of the main solid in the one layer within reach, so with a deeper reach it might go on. Near or below the simulated amounts of F*, DFT's layers rebuild the face or react, so their saturation is unsure, and a real face may go on reacting.", "rev-vdW-DF2": {"outcomes": {"50 to 100 °C": "no growth of IrAl, with solid C favoured", "125 to 250 °C": "no growth of IrAl, with solid AlF3 favoured", "275 to 350 °C": "no growth of IrAl, with solid AlF3 favoured; the co-reactant by itself, from the clean face, goes on depositing its own metal", "375 °C": "no growth of IrAl, with solid C favoured; a dose converts or removes nearly all of the main solid within reach, so the amounts may depend on that assumed depth; the co-reactant by itself, from the clean face, goes on depositing its own metal", "400 °C": "growth, off the film's composition, with solid C favoured; a dose converts or removes nearly all of the main solid within reach, so the amounts may depend on that assumed depth; the co-reactant by itself, from the clean face, goes on depositing its own metal", "425 to 450 °C": "the cycles deposit an excess of the co-reactant's metal, off the film's composition, with solid C favoured; a dose converts or removes nearly all of the main solid within reach, so the amounts may depend on that assumed depth; the co-reactant by itself, from the clean face, goes on depositing its own metal", "475 to 525 °C": "the cycles deposit an excess of the co-reactant's metal, off the film's composition, with solid C favoured; a dose converts or removes nearly all of the main solid within reach, so the amounts may depend on that assumed depth", "550 °C": "self-limited growth, off the film's composition, with solid C favoured; a dose converts or removes nearly all of the main solid within reach, so the amounts may depend on that assumed depth", "575 °C": "self-limited growth, with solid C favoured; a dose converts or removes nearly all of the main solid within reach, so the amounts may depend on that assumed depth", "600 °C": "self-limited growth, off the film's composition, with solid C favoured; a dose converts or removes nearly all of the main solid within reach, so the amounts may depend on that assumed depth", "625 to 650 °C": "no growth of IrAl, with solid C favoured; a dose converts or removes nearly all of the main solid within reach, so the amounts may depend on that assumed depth; the co-reactant by itself, from the clean face, goes on depositing its own metal"}, "°C": [100, 150, 200, 250, 300, 350, 400], "Ir in a cycle": [0, 0, 0, 0, 0, 0, 0.66], "Al in a cycle": [0, 0, 0, 0, 0, -0.042, 7.2], "Ir from the precursor alone": [0, 0, 0, 0, 0, 0, 0], "atoms from Al(CH3)3 alone, in one dose after a long exposure of the clean face": [0, 0, 0, 0.075, 1.4, 14, 110], "still_changing_in_the_last_cycle": "600 to 625 °C", "where_the_film_loses_almost_only_Al,_which_can't_last": "50 to 75 and 325 to 350 °C", "where_the_layer_swings_from_cycle_to_cycle_so_that_the_last_ones'_mean_is_given": "375 to 400 °C", "at_375_°C_where_the_cycles_give_no_growth": {"left_on_each_nm2": {"C2*": 5.9, "F*": 4.8, "AlF3*": 4.6, "Al(CH3)*": 0.12}}}, "r²SCAN+rVV10": {"outcomes": {"50 to 75 °C": "no growth of IrAl, with solid AlF3 favoured", "100 to 125 °C": "no growth of IrAl, with solid C favoured", "150 to 200 °C": "self-limited growth, off the film's composition, with solid C favoured", "225 to 350 °C": "no growth of IrAl, with solid AlF3 favoured", "375 to 475 °C": "no growth of IrAl, with solid AlF3 favoured; the co-reactant by itself, from the clean face, goes on depositing its own metal", "500 °C": "no growth of IrAl, with solid C favoured; the co-reactant by itself, from the clean face, goes on depositing its own metal", "525 to 650 °C": "the cycles deposit an excess of the co-reactant's metal, off the film's composition, with solid C favoured; a dose converts or removes nearly all of the main solid within reach, so the amounts may depend on that assumed depth; the co-reactant by itself, from the clean face, goes on depositing its own metal"}, "°C": [100, 150, 200, 250, 300, 350, 400], "Ir in a cycle": [0, 0.16, 1.0, 0, 0, 0, 0], "Al in a cycle": [0, 0, 0, 0, 0, 0, 0], "Ir from the precursor alone": [0, 0, 0, 0, 0, 0, 0], "atoms from Al(CH3)3 alone, in one dose after a long exposure of the clean face": [0, 0, 0, 0, 0, 0.14, 1.7], "still_changing_in_the_last_cycle": "150 and 475 °C", "where_the_film_loses_almost_only_Al,_which_can't_last": "450 and 500 °C", "where_the_layer_swings_from_cycle_to_cycle_so_that_the_last_ones'_mean_is_given": "600 °C", "at_125_°C_where_the_cycles_give_no_growth": {"left_on_each_nm2": {"H*": 9.0, "Al(CH3)*": 7.0, "C2H2*": 6.1, "C2*": 0.075}, "most_limiting_step": "IrF3* → IrF2* + F*, in the dose and purge of IrF6. Its barrier on the bare face is 0.66 eV. Made ten times faster both ways, it raises the growth a few cycles later from 0.025 to 0.077, the most of 36 tried that pile up no residue. Over the last 20 of 200 more cycles the mean growth is 0.074 with that haste, and 0.024 without."}}, "optB88-vdW": {"outcomes": {"50 °C": "no growth of IrAl, with solid AlF3 favoured", "75 to 100 °C": "no growth of IrAl, with solid C favoured", "125 to 375 °C": "no growth of IrAl, with solid AlF3 favoured", "400 °C": "no growth of IrAl, with solid C favoured; a dose converts or removes nearly all of the main solid within reach, so the amounts may depend on that assumed depth", "425 °C": "self-limited growth, with solid C favoured; a dose converts or removes nearly all of the main solid within reach, so the amounts may depend on that assumed depth", "450 to 475 °C": "self-limited growth, with solid C favoured", "500 to 600 °C": "self-limited growth, with solid C favoured; a dose converts or removes nearly all of the main solid within reach, so the amounts may depend on that assumed depth", "625 °C": "self-limited growth, off the film's composition, with solid C favoured; a dose converts or removes nearly all of the main solid within reach, so the amounts may depend on that assumed depth", "650 °C": "growth, off the film's composition, with solid C favoured; a dose converts or removes nearly all of the main solid within reach, so the amounts may depend on that assumed depth; the co-reactant by itself, from the clean face, goes on depositing its own metal"}, "°C": [100, 150, 200, 250, 300, 350, 400], "Ir in a cycle": [0, 0, 0, 0, 0, 0, 0.079], "Al in a cycle": [0, 0, 0, 0, 0, -0.012, 0.26], "Ir from the precursor alone": [0, 0, 0, 0, 0, 0, 0], "still_changing_in_the_last_cycle": "575 to 650 °C", "where_the_film_loses_almost_only_Al,_which_can't_last": "75 and 350 to 375 °C", "where_the_layer_swings_from_cycle_to_cycle_so_that_the_last_ones'_mean_is_given": "400 to 425 °C", "at_400_°C_where_the_cycles_give_no_growth": {"left_on_each_nm2": {"C2*": 6.2, "F*": 5.0, "AlF3*": 4.7, "Al(CH3)*": 0.12}}}, "RPBE": {"outcomes": {"50 °C": "no growth of IrAl, with solid C favoured", "75 to 125 °C": "no growth of IrAl", "150 to 200 °C": "no growth of IrAl, with solid C favoured", "225 to 450 °C": "self-limited growth, off the film's composition, with solid C favoured", "475 °C": "self-limited growth, off the film's composition, with solid C favoured; a dose converts or removes nearly all of the main solid within reach, so the amounts may depend on that assumed depth", "500 to 550 °C": "self-limited growth, with solid C favoured; a dose converts or removes nearly all of the main solid within reach, so the amounts may depend on that assumed depth", "575 to 650 °C": "no growth of IrAl, with solid C favoured; the co-reactant by itself, from the clean face, goes on depositing its own metal"}, "°C": [100, 150, 200, 250, 300, 350, 400], "Ir in a cycle": [0, 0.014, 0.079, 0.31, 1.2, 2.2, 2.9], "Al in a cycle": [-0.087, 0, 0, 0, 0, 0.0065, 0.12], "Ir from the precursor alone": [0, 0, 0, 0, 0, 0, 0], "still_changing_in_the_last_cycle": "525 to 650 °C", "where_the_film_loses_almost_only_Al,_which_can't_last": "100 °C", "where_the_layer_swings_from_cycle_to_cycle_so_that_the_last_ones'_mean_is_given": "450 to 500 °C", "at_200_°C_where_the_cycles_give_no_growth": {"left_on_each_nm2": {"Al(CH3)*": 5.9, "C2*": 2.8, "C2H2*": 0.09}, "most_limiting_step": "IrF* → Ir* + F*, in the dose and purge of IrF6. Made ten times faster both ways, it raises the growth a few cycles later from 0.079 to 0.61, the most of 38 tried that pile up no residue. Over the last 20 of 200 more cycles the mean growth is 0.61 with that haste, and 0.079 without. It makes a bare adatom, which real growth may not need."}}, "rev-vdW-DF2, if every adsorbate crowds every other": {"50 to 350 °C": "no growth of IrAl, with solid AlF3 favoured", "375 to 400 °C": "no growth of IrAl, with solid C favoured", "425 °C": "no growth of IrAl, with solid AlF3 favoured", "450 °C": "no growth of IrAl, with solid AlF3 favoured; the co-reactant by itself, from the clean face, goes on depositing its own metal", "475 to 500 °C": "no growth of IrAl, with solid AlF3 favoured", "525 to 550 °C": "no growth of IrAl", "575 to 650 °C": "no growth of IrAl, with solid C favoured"}, "rev-vdW-DF2, if a metal atom can join or leave the film with one halogen, as at a kink": {"50 to 75 °C": "no growth of IrAl, with solid C favoured", "100 °C": "self-limited growth, off the film's composition, with solid C favoured", "125 to 250 °C": "no growth of IrAl, with solid AlF3 favoured", "275 to 350 °C": "no growth of IrAl, with solid AlF3 favoured; the co-reactant by itself, from the clean face, goes on depositing its own metal", "375 °C": "no growth of IrAl, with solid C favoured; the co-reactant by itself, from the clean face, goes on depositing its own metal", "400 °C": "growth, off the film's composition, with solid C favoured; a dose converts or removes nearly all of the main solid within reach, so the amounts may depend on that assumed depth; the co-reactant by itself, from the clean face, goes on depositing its own metal", "425 to 450 °C": "the cycles deposit an excess of the co-reactant's metal, off the film's composition, with solid C favoured; a dose converts or removes nearly all of the main solid within reach, so the amounts may depend on that assumed depth; the co-reactant by itself, from the clean face, goes on depositing its own metal", "475 to 525 °C": "the cycles deposit an excess of the co-reactant's metal, off the film's composition, with solid C favoured; a dose converts or removes nearly all of the main solid within reach, so the amounts may depend on that assumed depth", "550 °C": "self-limited growth, off the film's composition, with solid C favoured; a dose converts or removes nearly all of the main solid within reach, so the amounts may depend on that assumed depth", "575 °C": "self-limited growth, with solid C favoured; a dose converts or removes nearly all of the main solid within reach, so the amounts may depend on that assumed depth", "600 °C": "self-limited growth, off the film's composition, with solid C favoured; a dose converts or removes nearly all of the main solid within reach, so the amounts may depend on that assumed depth", "625 to 650 °C": "no growth of IrAl, with solid C favoured; a dose converts or removes nearly all of the main solid within reach, so the amounts may depend on that assumed depth; the co-reactant by itself, from the clean face, goes on depositing its own metal"}}, "one_simulated_cycle": {"about": "Cycle 100 of rev-vdW-DF2's simulation at 550 °C, on each nm². Only the largest amounts are given.", "doses": [{"dose": "IrF6", "gases_given_off_less_taken_up": {"IrF6(g)": -26, "AlF3(g)": 24, "IrF4(g)": 19, "CH3(g)": 5.7, "AlF(g)": 5.5, "IrF5(g)": 0.28, "Al(CH3)F2(g)": 0.14}, "left_after_its_purge": {"C2*": 7.9, "F*": 2.9, "Ir*": 0.2}, "change_in_solids": {"Ir(s)": 10, "IrAl3(s)": -2.9, "Ir2Al9(s)": -0.31}}, {"dose": "Al(CH3)3", "gases_given_off_less_taken_up": {"H2(g)": 100, "Al(CH3)3(g)": -54, "C2H2(g)": 51, "CH3(g)": 49, "Al(CH3)2F(g)": 1.3, "Al(CH3)F2(g)": 0.78, "CH4(g)": 0.65}, "left_after_its_purge": {"Al*": 12, "C2*": 7.9, "Al(CH3)*": 5.9}, "change_in_solids": {"Ir(s)": -10, "IrAl3(s)": 8.6, "Ir2Al9(s)": 0.92}}]}, "simulated_window_up_to_400_°C": {"rev-vdW-DF2": "none", "r²SCAN+rVV10": "none", "optB88-vdW": "none", "RPBE": "none", "agreement": "No functional has one.", "rev-vdW-DF2, if every adsorbate crowds every other": "none", "rev-vdW-DF2, if a metal atom can join or leave the film with one halogen, as at a kink": "none", "self-limited growth, without the window's other conditions": {"rev-vdW-DF2": "none", "r²SCAN+rVV10": "150 to 200 °C", "optB88-vdW": "none", "RPBE": "225 to 400 °C"}}}